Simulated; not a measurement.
{"formula": "Pd4Au2Zn3", "space_group": "C2/m", "property": "optical response and colour of a metal", "method": {"name": "r²SCAN", "program": "dft", "known_error": "In our tests on 21 metals, its reflectance near 633 nm missed the measured one by 4 percentage points in the median, but by 19 to 28 in copper, TiN and AuAl₂, and in an earlier test by 38 in VN."}, "notes": ["The spectrum is that of independent particles, without local fields or spin–orbit coupling. The free electrons' damping isn't calculated, but taken as 0.1 eV. The transitions between bands are smeared by 0.1 eV, and their lifetimes, which would smooth peaks and dips, are left out.", "A reflectance is a flat surface's at normal incidence, and the colour is that of its mirror reflection in daylight. They and ε are means over polarisations. The film is free-standing and has that mean ε, and the sunlight is AM1.5G. The sphere is far smaller than the wavelength, and a value for a range is a mean over photon energy.", "r²SCAN puts the filled d bands of Au too high, so any transitions from them begin too low, in a true metal by some tenths of an eV.", "The lowest plasmon is taken as the first energy at which ε₁ rises through zero with an ε₂ under 2, or under 5 if that zero is sharp."], "structure": {"cell": {"a": 13.568, "b": 2.888, "c": 9.507, "beta": 133.92}, "sites": [["Pd", "4i", 0.0332, 0, 0.3867], ["Pd", "4i", 0.3525, 0, 0.0237], ["Au", "4i", 0.3236, 0, 0.6831], ["Zn", "2a", 0, 0, 0], ["Zn", "4i", 0.3353, 0, 0.2905]], "relaxed_in": "r²SCAN", "starting_structure": "a calculated one from the Alexandria database"}, "values": {"unscreened_plasma_energy_of_free_electrons_eV": 6.78, "least_unscreened_plasma_energy_over_polarisations_eV": 6.5, "polarisation_of_plasmon_and_onset": "none, as they are those of the mean ε", "lowest_plasmon_eV": null, "interband_onset_eV": null, "reflectance_percent": {"450 nm": 53, "550 nm": 59, "633 nm": 64, "650 nm": 64}, "permittivity_at_633_nm": {"ε1": -8.9, "ε2": 13}, "interband_ε2": {"0.5 eV": 58, "0.75 eV": 29, "1 eV": 20, "1.25 eV": 15, "1.5 eV": 14, "2 eV": 12, "3 eV": 8.4, "5 eV": 5.3}, "plasmonic_quality_−ε1/ε2_at_633_nm": 0.69, "colour_CIELAB": {"L*": 81, "a*": 1, "b*": 6, "C*": 6}, "sunlight_absorbed_by_an_opaque_piece_percent": 30, "daylight_through_a_10_nm_film_percent": 34, "width_of_hyperbolic_range_eV": 0.0, "absorption_of_a_small_sphere_in_water_um2_per_um3": {"400 to 700 nm": 24, "700 to 1350 nm": 4.5}, "mean_interband_ε2_from_800_to_2500_nm": 24}, "ground_state": {"method": "r²SCAN", "program": "dft", "energy_above_hull_meV_per_atom": 60, "magnetic_order": "none"}, "notes_on_the_results": {"notes": ["The free electrons' plasma energy is 6.78 eV (7.1 nearly perpendicular to the ab plane, 6.7 along b and 6.5 at 9° from a). The mean ε₁ first rises through zero at 6.12 eV, but with an ε₂ of 4.3 that is too damped to count as a plasmon. With such a loss a zero counts only if its width is under a fifth of its energy, and this one's width is more than that energy. The mean ε has no plasmon up to 24 eV.", "The mean ε₂ of the transitions between bands is already over 1 at 0.3 eV, the lowest energy that is looked at, so no onset is given.", "At 633 nm, depending on the polarisation, the reflectance runs from 59 to 68%, a contrast of 9 points.", "The absorption of a small sphere of it in water has no strong, clear peak between 0.5 and 5 eV, but rises to 77 μm² per μm³ by 5 eV. The sphere's plasmon needs ε₁ near −3.5 and a small ε₂.", "From 5.92 eV to 6.43 eV, ε₁ is negative for one polarisation and positive for another, and that is the widest of several such stretches. But to count as hyperbolic it has to be larger in size than ε₂ in both, and no such range is 0.05 eV wide. Within that stretch it comes nearest at 6.08 eV, where ε is −0.15 + 4.4i along b and 0.14 + 4.3i at 3° from a."]}, "run_times": {"this_property": ["r²SCAN single point with independent-particle optics (9 atoms, 540 k-points, 138 bands, k·p interpolation between the k-points): 86 s on 16 vCPUs (AMD EPYC)."]}}